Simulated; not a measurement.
{"formula": "FrCuF5", "space_group": "Immm", "property": "lattice thermal conductivity", "of": {"temperature_K": 300}, "method": {"name": "the phonons' Boltzmann equation with three-phonon, four-phonon and isotope scattering but none by spins, and wave-like tunnelling between branches, on forces from r²SCAN", "program": "The DFT code, phono3py 4.13 and FourPhonon 1.3, with our own scripts for the force constants", "known_error": "In our tests near 300 K, some in PBEsol, crystals that were too anharmonic for this method or had imaginary modes came out at 0.3 to 4 times the measured value."}, "notes": ["The crystal is taken as perfectly ordered, and any mixing of its elements on one kind of site, as in a solid solution, would usually lower the conductivity, and greatly if their masses differ widely.", "An element's sites are numbered in the order in which the structure lists them.", "Fr is taken as one isotope, and the defects that radioactive decay leaves in a real crystal, which lower its conductivity, are left out.", "Wavevectors q are in the reciprocal axes of the conventional cell.", "The vibrations are calculated without spin–orbit coupling, which can shift them with such heavy atoms.", "The remaining notes are on the crystal's structure and ground state.", "Nearly all the compounds of Fr from which the hull is built are copies of like elements' compounds, so a missing competing phase is likelier than usual.", "r²SCAN can choose the wrong magnetic order, or give one to a crystal that really has none."], "caution": "Some of these results are doubtful; see the notes after them.", "structure": {"cell": {"a": 3.929, "b": 7.058, "c": 8.531}, "sites": [["Fr", "2a", 0, 0, 0], ["Cu", "2c", 0.5, 0.5, 0], ["F", "2d", 0.5, 0, 0.5], ["F", "8l", 0, 0.1772, 0.355]], "relaxed_in": "r²SCAN", "starting_structure": "a guess, made by putting other elements into another crystal's structure, with its cell estimated from like compounds, by learned potentials and a fit to DFT's volumes"}, "values": {"conductivity_W_per_m_K": null}, "ground_state": {"method": "r²SCAN", "program": "dft", "energy_above_hull_meV_per_atom": 4, "magnetic_order": "antiferromagnetic"}, "notes_on_the_results": {"notes": ["The conductivity isn't settled, since at 300 K the calculated widths of its phonons are on average 8.3% of their frequencies, and we trust this perturbation theory only up to 8%. Without four-phonon scattering, whose calculated rates are unsure once they are so high, the mean width would be 3.9%. The fitted force constants give no imaginary phonon.", "The solution itself came to 1.30 W/(m K), as a mean over directions. That and the figures below may be far off, and count as no values. In our tests, crystals that were too anharmonic mostly came out at 0.4 to 0.9 times their measured conductivities, but CuI at 4 times. The force constants were fitted to the forces in 72 randomly displaced supercells, with Born charges found by perturbation theory with PBEsol+U, on the crystal as relaxed in that, with a U of 7 eV on Cu.", "By direction, the solution came to 2.57 W/(m K) along a, 0.71 along b and 0.63 along c.", "The forces are those of the antiferromagnetic state that was calculated, at 0 K. Its spins then have less symmetry than the crystal, so the fit averages the force constants over their domains, and misses the harmonic forces by 1.7%. Heat that the spins carry is left out, and so is their scattering of phonons. That scattering would lower the lattice's part, above all where the spins are disordered. In our test at 300 K, MnF₂, MnO and MnTe, and NiO and Fe₂O₃ with a U, came out at 0.7 to 1.4 times their measured conductivities, but Cr₂O₃ at 3.4 times.", "The heat capacity is 2.08 MJ/(m³ K). In displacements as large as classical thermal motion's, the cubic forces are 19% of the harmonic ones. The strongest bonds set that figure, which says little of a loosely held atom. Over all the modes, most of which carry little heat, the phonons' widths are on average 8.3% of their frequencies, and would be 3.9% without four-phonon scattering. Four-phonon collisions make 19% of the scattering of those that carry the heat.", "Half of the heat is carried by phonons below 58 cm⁻¹, and nine tenths below 301, in a spectrum that reaches 685 and whose widest gap runs from 557 to 656. Half is carried by free paths of over 2.8 nm, in modes that hold 5.7% of the heat capacity. Half is carried by phonons that are faster than 1.7 km/s, and half by those that live longer than 1.9 ps. These medians follow whichever modes still carry the heat, so more scattering can raise them. Those figures are of the mean over directions. In the worst one, half of the heat is carried by modes that hold 0.21% of the heat capacity, and the carriers' velocities have a median component that way of 1.2 km/s, and their lifetimes a median of 9.8 ps. In the best, those are 6.7%, 1.9 km/s and 0.94 ps.", "By frequency, in steps of 50 cm⁻¹ from zero, the shares of the heat are 47, 15, 15, 5, 7, 1 and 7%, with 4% above 350. By branch, counted from the lowest at each wavevector, the first 6 carry 17, 14, 20, 2, 3 and 5%, and the other 15 together 39%.", "These are the 8 modes with the largest shares of the heat on this mesh of 1,470 wavevectors, each with its number of equivalent wavevectors, its frequency, speed and lifetime, and their joint share: branch 3 at q = (0, 1/7, 1/7), ×4, 24 cm⁻¹, 2.6 km/s, 21 ps, 2.2%; branch 3 at q = (0, 1/7, 0), ×2, 20 cm⁻¹, 2.9 km/s, 18 ps, 1.5%; branch 3 at q = (0, 0, 1/7), ×2, 15 cm⁻¹, 2.7 km/s, 26 ps, 1.4%; branch 2 at q = (1/15, 0, 1/7), ×4, 15 cm⁻¹, 2.5 km/s, 16 ps, 1.4%; branch 1 at q = (0, 1/7, 0), ×2, 9 cm⁻¹, 1.3 km/s, 78 ps, 1.3%; branch 3 at q = (1/15, 0, 1/7), ×4, 24 cm⁻¹, 3.5 km/s, 6.5 ps, 1.1%; branch 1 at q = (1/15, 1/7, 0), ×4, 9 cm⁻¹, 1.2 km/s, 47 ps, 1.0%; branch 2 at q = (1/15, 1/7, 1/7), ×8, 20 cm⁻¹, 1.7 km/s, 12 ps, 0.9%. The modes nearest Γ also stand for the longer waves that the mesh misses, so their shares, and those of the lowest frequencies, depend on the mesh. The four-phonon rates are sampled at random, so the lifetime and share of a mode that is scattered mostly that way can be far off.", "It would be 37% higher without four-phonon scattering, the same with one isotope of each element, and 6% lower by relaxation times, which treat every collision as resisting the flow. Tunnelling between modes gives 13% of it, or 0.17 W/(m K), which is left out of the shares of the heat above. Our own correction for the longest sound waves, which phono3py's mesh samples poorly, gives 6% of the conductivity. In grains of 100 nm, whose walls scatter every phonon, it is 1.19 W/(m K), or 92% as much. That includes 0.17 W/(m K) of tunnelling, which was calculated again with the walls' scattering added to the modes' widths. Of the heat in those grains, tunnelling aside, half is carried below 68 cm⁻¹ and nine tenths below 303, and the lowest three branches carry 46%. With tunnelling, the conductivity within such a grain is 2.46 W/(m K) along a, 0.59 along b and 0.53 along c. Tunnelling isn't calculated again for the mean values without four-phonon scattering and with one isotope of each element, but is held at 0.17 W/(m K).", "By the fitted force constants, the lowest optical mode at Γ is 56 cm⁻¹, moving the atoms mostly along a, with 42% of its kinetic energy on Fr, 34% on F (27% on F2) and 25% on Cu; and the lowest mode of the waves that double the cell, at the zone-boundary point q = (0, 0, 1), is 20 cm⁻¹, moving the atoms mostly along a, with 78% of its kinetic energy on Fr and 13% on F (11% on F2). Under 40 cm⁻¹ the fit can be off by tens of cm⁻¹, and can hide a weak instability. A mode can be low because its atoms are heavy, so these shares needn't show which atom is held most loosely.", "At 300 K its phonons are strongly damped. Heat then also shifts their frequencies, which is left out, and can change the value by a third or more.", "Its harmonic spectrum, by frozen waves, leaves it unsettled whether any mode is imaginary.", "The remaining notes are on the crystal's structure and ground state.", "Without a U, the gap in r²SCAN of a compound with moments on an open d shell can be several times too narrow."]}, "run_times": {"this_property": ["Drawing of randomly displaced supercells: 2 s on 4 vCPUs (Intel Xeon).", "r²SCAN single point, 76 runs (spin-polarised): from 46 s (42 atoms, 2×2×2 k-mesh) to 21 min (70 atoms, 12 k-points) on 16 vCPUs, summing to 4.1 h.", "PBEsol+U single point, 8 runs (14 atoms, spin-polarised): from 8 s to 24 s (both of those: 30 k-points, light settings) on 4 vCPUs, summing to 2.4 min.", "PBEsol+U single point, 2 runs (14 atoms, spin-polarised): 22 s (240 k-points) and 22 s (192 k-points) on 16 vCPUs (Intel Xeon).", "PBEsol+U search for the lowest filling of the orbitals, 2 runs (14 atoms, spin-polarised, light settings): 5 s (15 k-points) and 29 s (12 k-points) on 4 vCPUs.", "PBEsol+U relaxation (14 atoms, 75 k-points, spin-polarised, 5 steps): 1.8 min on 16 vCPUs (Intel Xeon).", "PBEsol+U single point with band energies, 4 runs (14 atoms, 192 k-points, spin-polarised): from 8 s (bands at 15 k-points) to 1.9 min (bands at 170 k-points) on 16 vCPUs, summing to 2.7 min.", "PBEsol+U DFPT permittivity and Born charges with their ground state, 2 runs (14 atoms, spin-polarised): 7.0 min (192 k-points, 768-point k-mesh for the field's response in a reduced basis) and 40 min (700 k-points, 1,960-point k-mesh for the field's response in a reduced basis) on 32 vCPUs.", "phono3py and FourPhonon, phonon Boltzmann transport with three-phonon scattering and randomly sampled four-phonon processes, after a fit of force constants to given forces (7 atoms, 1,470 three-phonon q-points): 4.3 min on 16 vCPUs (AMD EPYC).", "Together these used 94 vCPU-hours."]}}